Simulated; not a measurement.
{"formula": "La2HgO2S2", "space_group": "P4_2/nmc", "property": "electric field gradients and quadrupole couplings", "method": {"name": "r²SCAN", "program": "dft", "known_error": "These runs use's own PAW data, which differ from the ground state's."}, "notes": ["The gradients are for atoms at rest. Vzz is the tensor's principal value of largest size. A coupling is the size of eQVzz/h, for the isotope's tabulated quadrupole moment Q (Stone, IAEA, INDC(NDS)-0833, 2021).", "Spin–orbit coupling is left out, which can move the gradients at and beside Hg. In our tests it moved some heavy elements' by next to nothing, and Bi's in Bi₂Se₃ by over half.", "We haven't compared a gradient at Hg with measurement, so the known error doesn't cover it.", "The remaining notes are on the crystal's structure and ground state.", "The gap in r²SCAN is typically 20 to 30% too narrow, by our tests."], "values": {"sites": {"La": {"Vzz_1e21_V_per_m2": 9.07, "asymmetry": 0.02, "isotope": "139La", "quadrupole_coupling_size_MHz": 45.2, "highest_NQR_line_MHz": 9.68}, "Hg": {"Vzz_1e21_V_per_m2": -5.59, "asymmetry": 0.0, "Vzz_axis": "along c", "isotope": "201Hg", "quadrupole_coupling_size_MHz": 52.3, "highest_NQR_line_MHz": 26.2}, "O": {"Vzz_1e21_V_per_m2": 0.72, "asymmetry": 0.33, "isotope": "17O", "quadrupole_coupling_size_MHz": 0.447, "highest_NQR_line_MHz": 0.131}, "S": {"Vzz_1e21_V_per_m2": -10.1, "asymmetry": 0.52, "isotope": "33S", "quadrupole_coupling_size_MHz": 16.9, "highest_NQR_line_MHz": 8.82}}}, "structure": {"origin_choice": 2, "cell": {"a": 4.024, "c": 17.957}, "sites": [["La", "4d", 0.25, 0.25, 0.0696], ["Hg", "2a", 0.75, 0.25, 0.75], ["O", "4c", 0.75, 0.25, 0.5015], ["S", "4d", 0.25, 0.25, 0.3413]], "relaxed_in": "r²SCAN", "starting_structure": "a calculated one, made by putting other elements into a structure from the Materials Project or the Crystallography Open Database and relaxing it with the learned potential PET-OMat"}, "ground_state": {"method": "r²SCAN", "program": "dft", "energy_above_hull_meV_per_atom": 22, "magnetic_order": "none"}, "run_times": {"this_property": ["r²SCAN single point with electric field gradients (14 atoms, 243 k-points): 40 s on 4 vCPUs (Intel Xeon)."]}}